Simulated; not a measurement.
{"formula": "SrSnSi3O9", "space_group": "P-6c2", "property": "point defect", "of": {"defect": "Li on Sr's site"}, "method": {"name": "HSE06 supercell at one k-point, with the atoms held where r²SCAN left them after a search in PBEsol, and corrected for its size", "program": "VASP 6.6.1, with our DFT code for the band gap and the permittivities, and pydefect 0.10.1 for the correction", "known_error": "Only two deep acceptors' levels were checked, which were 0.06 and 0.13 eV deeper than measured; it binds localised holes less deeply than our study in r²SCAN, by up to 2 eV in the widest gaps."}, "notes": ["Charges from +1 to −1 were calculated, in a supercell of 84 atoms whose images lie 9.9 Å apart. There, at one mean-value k-point, away from Γ, VASP relaxed nine defect structures with PBEsol, and then, with r²SCAN, the best at each charge that the defect held. A relaxation stops, often at its first step in the second functional, once it is predicted to gain under 4 meV more in the first or 8 meV in the second, and that gain is counted. One that runs out of steps may have up to 50 meV left. The size correction (after Kumagai and Oba) uses a static permittivity of 7.2 to 7.6 by axis.", "Only the nearest neighbours are listed, so longer bonds may be left out.", "The remaining notes are on the crystal's structure and ground state.", "The gap in r²SCAN is typically 20 to 30% too narrow, by our tests."], "caution": "Some of these results are doubtful; see the notes after them.", "structure": {"cell": {"a": 6.614, "c": 9.902}, "sites": [["Sr", "2a", 0, 0, 0], ["Sn", "2c", "1/3", "2/3", 0], ["Si", "6k", 0.4379, 0.0497, 0.25], ["O", "6k", 0.4157, 0.2852, 0.25], ["O", "12l", 0.0873, 0.3969, 0.1135]], "relaxed_in": "r²SCAN", "starting_structure": "a guess, made by putting other elements into another crystal's structure, and relaxing or resizing it with learned potentials"}, "values": {"host_band_gap_eV": 5.73, "stable_charges": [0, -1], "further_charges_may_be_stable": true, "transition_levels": [{"charges": "0/-1", "above_valence_band_eV": 0.76, "below_conduction_band_eV": 4.97}]}, "ground_state": {"method": "r²SCAN", "program": "our DFT code", "energy_above_hull_meV_per_atom": 0, "magnetic_order": "none"}, "notes_on_the_results": {"notes": ["VASP then ran HSE06 on two of the defect's structures and on the perfect cell, with the atoms held. Those are the states that were stable in r²SCAN or might become so, and the hybrid hasn't tested any other charge. The valence-band top is the perfect cell's highest level, moved by r²SCAN's step from its k-point to the true top, and the gap of 5.7 eV is HSE06's by our DFT code. These values leave out spin–orbit coupling, which hardly changes the ground state's gap.", "As the Fermi level rises through the gap, the defect's charge goes from 0 to −1. (0/−1) lies 0.76 eV above the valence-band top and 4.97 eV below the conduction-band bottom. No positive state was found to be stable in the gap (but no starting structure put a second hole into the first one's distortion).", "Counting from the valence-band top, the study from r²SCAN's energies, in the same gap, has (0/−1) at 1.68 eV. That study's energy at a charge of 0 isn't plain r²SCAN's, whose self-interaction tends to spread a carrier. The trapped hole's energy is taken from its orbital, as calculated in the same structure without that carrier.", "At a charge of −1, it has 3 O at 1.99 to 2.28 Å, where Sr had 6 O at 2.64 Å (of which 3 O are now 3.05 to 3.75 Å away), and lies 1.1 Å off the site. At a charge of 0, with one unpaired electron and 75% of the atoms' spin on one O, it has 4 O at 1.97 to 2.31 Å, where Sr had 6 O at 2.64 Å (of which 3 O are now 3.34 to 4.00 Å away), and lies 1.3 Å off the site.", "With self-interaction taken out, the study in r²SCAN traps a hole 1.68 eV from the valence-band top, at a charge of 0. Methods can differ by half an eV or more on such a carrier, even on one structure.", "HSE06 often makes so wide a gap too narrow, by a few tenths of an eV or, in the widest, by over 2 eV, so levels may lie further from one edge or both than is given, and one just inside the true gap may be missed."]}, "run_times": {"this_property": ["Our DFT code, r²SCAN single point (28 atoms, 48 k-points): 28 s on 4 vCPUs (Intel Xeon).", "Our DFT code, HSE06 single point with band energies (28 atoms, 18 k-points, bands at 1 k-point): 35 s on 16 vCPUs (AMD EPYC).", "Our DFT code, r²SCAN single point with band energies (28 atoms, 75 k-points, bands at 4 k-points): 21 s on 4 vCPUs (Intel Xeon).", "Our DFT code, r²SCAN DFPT Γ-point phonons, permittivity and Born charges with their ground state (28 atoms, 48 k-points, further k-points of its own for the field's response): 81 s on 16 vCPUs (AMD EPYC).", "pydefect, finite-size charge corrections, 19 runs: 2 to 4 s each on 4 vCPUs (AMD EPYC), summing to 55 s.", "Its runs, timed or not, include those on the perfect crystal, and the semilocal search for the defect's structures."]}}